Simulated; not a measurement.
{"formula": "CaScMg4", "space_group": "C2/m", "property": "optical response and colour of a metal", "method": {"name": "r²SCAN", "program": "dft", "known_error": "In our tests on 21 metals, its reflectance near 633 nm missed the measured one by 4 percentage points in the median, but by 19 to 28 in copper, TiN and AuAl₂, and in an earlier test by 38 in VN."}, "notes": ["The spectrum is that of independent particles, without local fields or spin–orbit coupling. The free electrons' damping isn't calculated, but taken as 0.1 eV. The transitions between bands are smeared by 0.1 eV, and their lifetimes, which would smooth peaks and dips, are left out.", "A reflectance is a flat surface's at normal incidence, and the colour is that of its mirror reflection in daylight. They and ε are means over polarisations. The film is free-standing and has that mean ε, and the sunlight is AM1.5G. The sphere is far smaller than the wavelength, and a value for a range is a mean over photon energy.", "The lowest plasmon is taken as the first energy at which ε₁ rises through zero with an ε₂ under 2, or under 5 if that zero is sharp. The strongest peak of energy loss can lie far higher. Over 8 eV ε₁ often grazes zero, so the plasmon can be many eV wide, and another zero could have counted. Its energy hasn't been tested against measurement."], "values": {"unscreened_plasma_energy_of_free_electrons_eV": 4.18, "least_unscreened_plasma_energy_over_polarisations_eV": 3.96, "polarisation_of_plasmon_and_onset": "none, as they are those of the mean ε", "lowest_plasmon_eV": 10.77, "interband_onset_eV": null, "reflectance_percent": {"450 nm": 61, "550 nm": 66, "633 nm": 64, "650 nm": 63}, "permittivity_at_633_nm": {"ε1": -9.0, "ε2": 20}, "interband_ε2": {"0.5 eV": 80, "0.75 eV": 50, "1 eV": 34, "1.25 eV": 21, "1.5 eV": 19, "2 eV": 19, "3 eV": 8.5, "5 eV": 2.6}, "plasmonic_quality_−ε1/ε2_at_633_nm": 0.45, "colour_CIELAB": {"L*": 85, "a*": -2, "b*": 3, "C*": 4}, "sunlight_absorbed_by_an_opaque_piece_percent": 32, "daylight_through_a_10_nm_film_percent": 26, "width_of_hyperbolic_range_eV": 0.0, "absorption_of_a_small_sphere_in_water_um2_per_um3": {"400 to 700 nm": 20, "700 to 1350 nm": 5.6}, "mean_interband_ε2_from_800_to_2500_nm": 37}, "structure": {"cell": {"a": 13.019, "b": 3.427, "c": 7.112, "beta": 106}, "sites": [["Ca", "2a", 0, 0, 0], ["Sc", "2c", 0, 0, 0.5], ["Mg", "4i", 0.3179, 0, 0.1797], ["Mg", "4i", 0.3297, 0, 0.6422]], "relaxed_in": "r²SCAN", "starting_structure": "a calculated one from the Alexandria database"}, "ground_state": {"method": "r²SCAN", "program": "dft", "energy_above_hull_meV_per_atom": 67, "magnetic_order": "none"}, "notes_on_the_results": {"notes": ["The free electrons' plasma energy is 4.18 eV (4.3 along b, 4.2 at 3° from a and 4.0 nearly perpendicular to the ab plane). With the transitions between bands, the lowest plasmon lies at 10.77 eV, where the mean ε₁ rises through zero and ε₂, with the free electrons' part, is 0.15.", "The mean ε₂ of the transitions between bands is already over 1 at 0.3 eV, the lowest energy that is looked at, so no onset is given. A clear window, in which it stays under 1 just above the plasmon, is looked for only where the plasmon lies under 5 eV.", "At 633 nm, depending on the polarisation, the reflectance runs from 63 to 65%, a contrast of 2 points.", "The absorption of a small sphere of it in water has no strong, clear peak between 0.5 and 5 eV, but rises to 200 μm² per μm³ by 5 eV. The sphere's plasmon needs ε₁ near −3.5 and a small ε₂."]}, "run_times": {"this_property": ["r²SCAN single point with independent-particle optics (6 atoms, 450 k-points, 85 bands, k·p interpolation between the k-points): 1.8 min on 4 vCPUs (Intel Xeon)."]}}